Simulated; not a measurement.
{"formula": "AgGa5Se8", "space_group": "C2", "property": "electric field gradients and quadrupole couplings", "method": {"name": "r²SCAN", "program": "dft", "known_error": "In our tests on 74 crystals, 83 quadrupole couplings of various elements lay typically 10% from the measured ones, and within 25% four times in five, though small ones can be far off."}, "notes": ["The gradients are for atoms at rest. Vzz is the tensor's principal value of largest size. A coupling is the size of eQVzz/h, for the isotope's tabulated quadrupole moment Q (Stone, IAEA, INDC(NDS)-0833, 2021). A site's number counts its element's sites in the structure's order.", "The remaining notes are on the crystal's structure and ground state.", "r²SCAN puts Cu's and Ag's filled d levels too high, so such a compound's gap is typically 0.6 to 1.1 eV too narrow, and can close."], "caution": "Some of these results are doubtful; see the notes after them.", "values": {"sites": {"Ag": {"Vzz_1e21_V_per_m2": 1.57, "asymmetry": 0.9}, "Ga1": {"Vzz_1e21_V_per_m2": -5.76, "asymmetry": 0.91, "Vzz_axis": "along a", "isotope": "69Ga", "quadrupole_coupling_size_MHz": 23.8, "highest_NQR_line_MHz": 13.4}, "Ga2": {"Vzz_1e21_V_per_m2": 5.22, "asymmetry": 0.99, "isotope": "69Ga", "quadrupole_coupling_size_MHz": 21.6, "highest_NQR_line_MHz": 12.4}, "Ga3": {"Vzz_1e21_V_per_m2": 1.57, "asymmetry": 0.5, "Vzz_axis": "along b", "isotope": "69Ga", "quadrupole_coupling_size_MHz": 6.5, "highest_NQR_line_MHz": 3.38}, "Ga4": {"Vzz_1e21_V_per_m2": -4.83, "asymmetry": 0.78, "Vzz_axis": "at 33° to its shortest bond (to Se)", "isotope": "69Ga", "quadrupole_coupling_size_MHz": 20.0, "highest_NQR_line_MHz": 10.9}, "Se1": {"Vzz_1e21_V_per_m2": -22.7, "asymmetry": 0.15}, "Se2": {"Vzz_1e21_V_per_m2": -21.8, "asymmetry": 0.65}, "Se3": {"Vzz_1e21_V_per_m2": -22.1, "asymmetry": 0.28}, "Se4": {"Vzz_1e21_V_per_m2": -24.7, "asymmetry": 0.63}}}, "structure": {"cell": {"a": 7.946, "b": 11, "c": 7.99, "beta": 90.55}, "sites": [["Ag", "2a", 0, 0, 0], ["Ga", "2a", 0, 0.4788, 0], ["Ga", "2b", 0, 0.0108, 0.5], ["Ga", "2b", 0, 0.4932, 0.5], ["Ga", "4c", 0.2356, 0.2445, 0.2505], ["Se", "4c", -0.0001, 0.6218, 0.248], ["Se", "4c", 0.0224, 0.1374, 0.7376], ["Se", "4c", 0.2432, 0.8689, 0.4907], ["Se", "4c", 0.2433, 0.3534, 0.9927]], "relaxed_in": "r²SCAN", "starting_structure": "a guess, made by putting other elements into another crystal's structure, and relaxing or resizing it with learned potentials"}, "ground_state": {"method": "r²SCAN", "program": "dft", "energy_above_hull_meV_per_atom": 6, "magnetic_order": "none"}, "notes_on_the_results": {"notes": ["By Löwdin's projections, Ga1's p orbital along the axis of Vzz holds 0.59 electrons, and the two across it 0.55 each on average; Ga2's p orbital along the axis of Vzz holds 0.55 electrons, and the two across it 0.59 each on average; Ga4's p orbital along the axis of Vzz holds 0.59 electrons, and the two across it 0.56 each on average. These counts move charge from anions to cations, so they compare only between sites with like neighbours, and to about 0.03 electron. In our tests an imbalance of under 0.2 electron followed the gradient poorly.", "Where the asymmetry is near 1, Vzz's sign and axis say little."]}, "run_times": {"this_property": ["r²SCAN single point with electric field gradients (14 atoms, 128 k-points): 17 s on 16 vCPUs (AMD EPYC).", "r²SCAN single point (14 atoms, 128 k-points): 28 s on 16 vCPUs (AMD EPYC).", "Together these used 12 vCPU-minutes."]}}